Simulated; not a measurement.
{"formula": "Nb3Te", "space_group": "Pm-3n", "property": "plasma frequency and Fermi velocity", "method": {"name": "r²SCAN", "program": "The DFT code and BoltzTraP2 26.3.1", "known_error": "In our tests on 28 metals, its plasma frequencies missed the measured ones by 13% in the median and were mostly too high, most of all in the magnets Fe and FeSn, at 1.7 and 2.6 times the measured."}, "notes": ["BoltzTraP2 interpolated the bands from 70 irreducible k-points. The sums over the Fermi surface are at 300 K, without spin–orbit coupling. The plasma frequency is Drude's, unscreened. All electrons are taken to have one mean free path λ, which isn't calculated. Correlations that make electrons heavier are left out.", "The remaining notes are on the crystal's structure and ground state.", "The measured crystal that matches it was made under high pressure, and may be only metastable at normal pressure."], "values": {"plasma_frequency_eV": 4.64, "rms_fermi_velocity_1e5_m_per_s": 5.52, "resistivity_times_mean_free_path_1e-16_ohm_m2": 12.9}, "structure": {"cell": {"a": 5.269}, "sites": [["Nb", "6c", 0.25, 0, 0.5], ["Te", "2a", 0, 0, 0]], "relaxed_in": "r²SCAN", "starting_structure": "a measured one from the Crystallography Open Database"}, "ground_state": {"method": "r²SCAN", "program": "dft", "energy_above_hull_meV_per_atom": 29, "magnetic_order": "none"}, "run_times": {"this_property": ["r²SCAN single point with band energies, 3 runs (8 atoms, 500 k-points): from 7 s (bands at 28 k-points) to 9 s (bands at 70 k-points) on 4 vCPUs (AMD EPYC), summing to 24 s.", "r²SCAN single point with band energies (8 atoms, 500 k-points, bands at 320 k-points): 7 s on 16 vCPUs (AMD EPYC).", "BoltzTraP2, band interpolation and Boltzmann transport, 2 runs (8 atoms, 5 bands): 3 s (28 irreducible k-points) and 3 s (70 irreducible k-points) on 4 vCPUs (AMD EPYC).", "Together these used 3.9 vCPU-minutes."]}}